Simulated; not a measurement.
{"formula": "Na3Ag5F8", "space_group": "R-3m", "property": "orbital make-up of the electronic states", "method": {"name": "r²SCAN, with Löwdin's projections of the states", "program": "our DFT code", "known_error": "In our tests on 61 crystals, our DFT code and VASP agreed within 0.05 eV on a centre and 1 point on a share nine times in ten, but another choice of orbitals often changes a share by 10 to 60% of itself, and typically moves a centre by 0.1 eV, or by 0.3 for an early metal's d and 0.7 for a metal's p."}, "notes": ["Our DFT code projects the states on free atoms' orbitals, made orthogonal by Löwdin's method, and our own script averages over energy, so counts and shares are approximate.", "A shell's centre is the mean energy of the middle 80% of its filled states, over all its element's atoms, and its marks are the means around their 10% and 90% points. Its count includes its share of the bonds, so a formally empty shell has one too.", "What a shell has below the lowest energy that is counted, as in the 2s bands of N, O and F, is left out, so its count can be short.", "Energies are from the valence-band top, and states are counted down to −12 eV. A shell may have gaps between its marks, so its centre is a mean and needn't be a level. Weight in a distant band can pull a mark far out, and the centre too.", "The shares of the highest filled and the lowest empty state are means over any states that are degenerate with them. Those within 0.3 eV can differ, since a flatter band nearby can outweigh that state.", "The remaining notes are on the crystal's structure and ground state.", "r²SCAN puts Cu's and Ag's filled d levels too high, so such a compound's gap is typically 1 to 2 eV too narrow, and can close."], "caution": "Some of these results are doubtful; see the notes after them.", "values": {"filled_shells": {"Ag 4d": {"electrons_per_atom": 9.9, "centre_eV": -1.85, "lower_mark_eV": -3.9, "upper_mark_eV": -1.0}, "F 2p": {"electrons_per_atom": 5.7, "centre_eV": -4.29, "lower_mark_eV": -5.1, "upper_mark_eV": -2.1}}, "shares_within_0.3_eV_of_the_valence_band_top_percent": {"Ag 4d": 70, "F 2p": 29, "the rest": 1}, "shares_within_0.3_eV_of_the_conduction_band_bottom_percent": {"F 2p": 7, "Ag 4d": 2, "the rest": 91}, "shares_of_the_highest_filled_state_percent": {"Ag 4d": 69, "F 2p": 31}, "shares_of_the_lowest_empty_state_percent": {"F 2p": 5, "Ag 4d": 2, "the rest": 94}}, "structure": {"cell": {"a": 6.643, "c": 17.372}, "sites": [["Na", "9d", 0.5, 0, 0.5], ["Ag", "3a", 0, 0, 0], ["Ag", "3b", 0, 0, 0.5], ["Ag", "9e", 0.5, 0, 0], ["F", "6c", 0, 0, 0.2419], ["F", "18h", 0.1593, 0.8407, 0.0907]], "relaxed_in": "r²SCAN", "starting_structure": "a calculated one from the Alexandria database"}, "ground_state": {"method": "r²SCAN", "program": "our DFT code", "energy_above_hull_meV_per_atom": 20, "magnetic_order": "none"}, "notes_on_the_results": {"notes": ["The rest of the states lies in shells that aren't named, such as most elements' outer s, or in no orbital, as between the atoms. At the conduction-band bottom it is so large that the named shells are a poor description. Most metals' empty p shells aren't projected on, so their neighbours' counts and shares take in part of that weight."]}, "run_times": {"this_property": ["Our DFT code, r²SCAN single point with density of states (16 atoms, 6×6×6 k-mesh, 10×10×10 k-mesh for the density of states): 27 s on 16 vCPUs (Intel Xeon)."]}}